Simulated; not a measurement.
{"formula": "K2La2USe6", "space_group": "C2/m", "property": "refractive index and optical absorption", "method": {"name": "r²SCAN+rVV10 by independent particles, moved to HSE06's gap, without excitons, local fields, phonons or spin–orbit coupling", "program": "dft", "known_error": "We have no test on magnets, and in our tests on 54 other crystals with direct gaps over 1.2 eV, it missed the refractive index measured below the gap by 3% on average."}, "notes": ["Spin–orbit coupling, which is left out, splits a partly filled f shell, and may change the gap and this spectrum markedly.", "The onsets share the error of HSE06's gap. We have no test on such magnets, and in our tests on four magnetic dioxides of actinides HSE06 missed the measured gap by 0.3 eV on average.", "The remaining notes are on the crystal's structure and ground state.", "A partly filled 5f shell has several states in r²SCAN, and a calculation can end in one that is up to 0.1 eV per atom above the lowest, with another gap and another ranking of the magnetic orders.", "The ground state's moments on uranium are the spins alone, without the orbital moments that spin–orbit coupling brings. The real moments on uranium, and their order, may be quite different, or they may vanish.", "r²SCAN puts the filled 5f levels of uranium too high and the empty ones too low, so the real gap may be much wider than r²SCAN's.", "With spin–orbit coupling a gap in r²SCAN+rVV10 is usually too narrow, so it needn't be nearer the real one than the gap without.", "r²SCAN+rVV10 can choose the wrong magnetic order, or give one to a crystal that really has none."], "caution": "Some of these results are doubtful; see the notes after them.", "structure": {"cell": {"a": 7.546, "b": 12.969, "c": 7.988, "beta": 108.56}, "sites": [["K", "4g", 0, 0.1705, 0], ["La", "4h", 0, 0.3341, 0.5], ["U", "2c", 0, 0, 0.5], ["Se", "4i", 0.2437, 0, 0.2925], ["Se", "8j", 0.2287, 0.1603, 0.708]], "relaxed_in": "r²SCAN+rVV10", "starting_structure": "a calculated one from the Alexandria database"}, "values": {"refractive_index_at_long_wavelengths": 2.13, "electronic_permittivity": 4.54, "refractive_index_at_589_nm": 2.22, "refractive_index_at_589_nm_by_polarisation": {"perpendicular to the ab plane": 2.08, "at 24° from a": 2.29, "at 24° from b": 2.29}, "birefringence_at_long_wavelengths": 0.171, "birefringence_at_589_nm": 0.209, "abbe_number": null, "onset_of_direct_absorption_at_1_per_μm_eV": 3.49, "onset_above_band_gap_eV": 0.89, "onset_of_direct_absorption_at_10_per_μm_eV": 3.87, "direct_absorption_at_589_nm_per_μm": 0, "efficiency_of_an_ideal_solar_cell_0.5_μm_thick_by_direct_absorption_percent": 3.3}, "ground_state": {"method": "r²SCAN+rVV10", "program": "dft", "energy_above_hull_meV_per_atom": 49, "magnetic_order": "antiferromagnetic", "kind_of_order_is_decided_in_this_method": false}, "notes_on_the_results": {"notes": ["Every transition is moved up by 1.70 eV, which makes the least direct gap 2.67 eV, as in HSE06. The band gap in HSE06 is 2.59 eV, and without phonons nothing is absorbed between the two.", "The transition across r²SCAN+rVV10's least direct gap is forbidden or nearly so: its Kane energy 2|p|²/m is under 0.01 eV. The first transition at that point whose mean Kane energy is 1 eV or more lies 2.23 eV higher.", "Direct absorption that is under 1 per μm, but can still matter in a thick piece, begins at the least direct gap of 2.67 eV.", "Some polarisation reaches 1 per μm at 2.68 eV, but from 3.17 to 3.42 eV none does, and only at 3.54 eV do they all. The first polarisation lies at 26° from a and the last at 22° from c, 83° apart. In between, the strongest absorption falls back to 0.00 per μm, at 3.34 eV.", "Up to 10 eV, the mean ε₂, smoothed by 0.1 eV, has peaks of 5.9 at 6.1 eV and 7.1 at 8.0 eV.", "The mean index rises by 0.0785 from 656 to 486 nm, for an Abbe number of 15.6, which doesn't count, since the crystal absorbs at or near those wavelengths.", "Sunlight (AM1.5G) offers 5.1 mA/cm² above the band gap of 2.59 eV, of which a film 500 nm thick on a mirror, with no reflection at its front, absorbs 1.6 by direct transitions. With only the radiative loss of a perfect absorber with that gap, a film's efficiency would be 3.3%. That is as uncertain as the absorption near the edge.", "The shift exceeds the gap that it corrects, so the strength of the absorption near the edge is uncertain. Where that absorption is strong, the index is uncertain too, even at long wavelengths. In a magnet one shift for all transitions is crude, and those within an ion's own shell, which colour many such crystals, are missing. Its magnetic order, with its orbitals, has less symmetry than the given structure, and so adds to any difference between polarisations. Domains, or warmth, would average that part out. With uranium, spin–orbit coupling could lower the edge by anything from almost nothing to about 1.2 eV, and no value from this spectrum is corrected for that. If p, d or f levels of uranium form a band edge, spin–orbit coupling mixes them, which can brighten a weak or forbidden transition, though not one that parity forbids, and can shrink the spread between polarisations. r²SCAN+rVV10 misplaces the f levels of La and uranium, so the transitions from or to them are unreliable.", "A weaker band lies below the main absorption, and the onset at 1 per μm may be either's.", "The remaining notes are on the crystal's structure and ground state.", "The magnetic order is undecided, since the lowest states are too close to rank with confidence.", "The gap depends on the order: in r²SCAN+rVV10 and on the same k-points, another state, with a net moment of 2.0 μB per formula unit, has a gap that is 0.09 eV narrower.", "In its magnetic order, a distortion strains the crystal by up to 0.2%, which is averaged out in the structure that is given.", "The ground state's band edges weren't searched for again with spin–orbit coupling, so its gap with that may be too wide."]}, "run_times": {"this_property": ["HSE06 single point with band energies, 2 runs (22 atoms, 12 k-points, bands at 7 k-points, spin-polarised): 33 min to 1.7 h each on 32 vCPUs (Intel Xeon).", "PBEsol+U single point, 2 runs (22 atoms, 4 k-points, spin-polarised): 25 s to 9.4 min each on 4 vCPUs (Intel Xeon).", "PBEsol+U search for the lowest filling of the orbitals (22 atoms, 4 k-points, spin-polarised, light settings): 9.4 min on 4 vCPUs (Intel Xeon).", "r²SCAN+rVV10 single point with independent-particle optics (22 atoms, 64 k-points, 199 empty bands, k·p interpolation between the k-points, spin-polarised): 2.2 h on 16 vCPUs (Intel Xeon).", "r²SCAN+rVV10 single point with independent-particle optics (22 atoms, 64 k-points, 1 k-point for the optics, 109 empty bands, spin-polarised): 16 min on 32 vCPUs (Intel Xeon).", "Together these used 116 vCPU-hours."]}}